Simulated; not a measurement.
{"subject": "Segregation of Cl in place of Si to the coincidence interface of C54 TiSi2(001) with Ti-terminated TiN(111)", "series": ["Guests in place of Si at the coincidence interface of C54 TiSi2(001) with Ti-terminated TiN(111), in which the guest changes", "Cl in place of Si at the interfaces of TiSi2 (C54), in which the other material or the faces that meet changes"], "method": "Plane-wave PAW r²SCAN, at a cutoff of 510 eV, with no spin–orbit coupling, zero-point energy or entropy. The periodic cell has 259 sites and one guest for every 1.38 nm² of the interface, 12.6 Å from its images. Its size is fixed, and its second interface, whose atoms are held, is 13.0 Å away across the TiSi2. The learned potential PET-MAD proposed forms at the interface from 113 starts. r²SCAN relaxed 7 of those forms, mostly the likeliest to be lowest. The perfect crystal, in a cell of 96 sites, was searched likewise. Throughout, the perfect crystal included, the guest replaces one Si atom. It may prefer another sort of site, which isn't compared here. A guest beside a vacancy wasn't tried, and a large one may lie lower there. Nor was it tried on the sites of the TiN or inside that, where it may lie lower. Relaxations ran to 0.015 eV/Å, looser than the program's default, on 4 k-points with a Gaussian smearing of 0.25 eV. Each energy is a single point on 19 k-points, at a smearing of 0.15 eV, with a search for lower electronic states, extrapolated to no smearing. In those the program solves a few k-points and interpolates to the rest, which isn't its default, and the search's trials take a coarser mesh. The other cells' meshes are about as dense. The other methods are such single points on r²SCAN's lowest structures, scaled to their own volume of TiSi2: PBEsol (480 eV, lengths × 0.996) and RPBE (480 eV, lengths × 1.0114). Neighbours are an element's atoms up to 1.25 times as far as its nearest. A segregation energy is a form's energy less that of the guest's lowest form in the perfect crystal, so a negative one means that the interface binds it. Whether the guest would dissolve or precipitate isn't tested.", "known_errors": "In our tests on 6 cases at interfaces, twice the area moved the lowest segregation energy by 0.04 eV on average (8% of the mean size, and at most 0.11 eV), and the change in the work of separation by 0.07 eV on average (8% of the mean size, and at most 0.18 eV). Harder searches on other potentials found a form over 0.05 eV lower, in the bulk or at the interface, in none of 20 random cases, and on the faces in 4 of 20. None of those tests had a compound wire or SiO2. ", "lab_check": "Too few measurements could be compared to pass or fail our segregation energies at interfaces. Against the only one, a loosely measured enthalpy at Al's interface with Al₂O₃, r²SCAN bound the guest too weakly, by 57% of the measured size.", "clean_interface": {"method": "r²SCAN", "surface_cells_of_wire_and_partner": [7, 19], "angle_between_their_shortest_lattice_vectors_deg": 4.2, "wire_strain_percent": 0, "partner_principal_strains_percent": [-3.1, -3.6], "wire_thickness_A": 13.0, "partner_thickness_A": 9.7, "wire_atoms_in_a_full_layer": 21, "wire_atoms_added_at_the_interface": 0, "wires_outer_layers": [{"atoms": 21, "spacing_from_the_partners_first_layer_A": 2.31}], "pairs_across_the_interface": {"Si-N": {"shortest_A": 3.43}, "Si-Ti": {"shortest_A": 2.47, "within_3.25_A": {"pairs_per_nm2": 26.2, "mean_A": 2.76}}, "Ti-N": {"shortest_A": 3.65}, "Ti-Ti": {"shortest_A": 2.58, "within_3.84_A": {"pairs_per_nm2": 21.8, "mean_A": 3.21}}}, "work_of_separation_J_m2": 3.96, "work_of_parting_one_layer_within_the_wire_J_m2": 2.94, "doubts": ["Some of these results are doubtful; see the notes after them."], "found_by": "learned potentials' searches over translations and the number of the wire's formula units, with the lowest forms relaxed in r²SCAN. The orientation and termination were chosen, and the interface was kept sharp.", "notes_on_the_results": {"doubts": ["It has an electronic state 0.27 eV a cell below the one in which it was relaxed."]}}, "doubts": ["Some of these results are doubtful; see the notes after them."], "in_the_perfect_crystal": [{"form": "in place of Si", "r²SCAN": {"site_without_the_guest": {"neighbours": "5 Si at a mean 2.66 Å and 5 Ti at a mean 2.67 Å", "Voronoi_volume_A3": 13.9}, "guest_to_neighbours_A": {"Ti": [2.49, 2.5, 2.67, 2.67, 2.75], "Si": [2.79, 2.79, 2.79, 2.94, 2.94, 3.22, 3.22, 3.24, 3.24]}, "guest_Voronoi_volume_A3": 14.9, "largest_move_of_the_host_A": 0.28, "guest_Bader_charge_e": -0.83, "guest_Hirshfeld_moment_muB": 0.0}, "PBEsol": {"guest_Hirshfeld_moment_muB": 0.0}, "RPBE": {"guest_Hirshfeld_moment_muB": 0.0}}], "at_the_interface": [{"form": "in place of Si, 1.4 Å from the plane", "such_places_per_nm2": 0.73, "r²SCAN": {"site_without_the_guest": {"neighbours": "5 Si at a mean 2.76 Å and 5 Ti at a mean 2.60 Å", "Voronoi_volume_A3": 14.2}, "guest_to_neighbours_A": {"Ti": [2.39, 2.47, 2.5, 2.51, 2.56], "Si": [2.72, 3.0, 3.01, 3.12, 3.18, 3.23]}, "guest_Voronoi_volume_A3": 14.8, "largest_move_of_the_host_A": 0.4, "guest_Bader_charge_e": -0.92, "guest_Hirshfeld_moment_muB": 0.0, "segregation_energy_eV": -1.62}, "PBEsol": {"guest_Hirshfeld_moment_muB": 0.0}, "RPBE": {"guest_Hirshfeld_moment_muB": 0.0}}, {"form": "in place of Si, 1.4 Å from the plane", "such_places_per_nm2": 0.73, "r²SCAN": {"site_without_the_guest": {"neighbours": "4 Si at a mean 2.64 Å and 5 Ti at a mean 2.62 Å", "Voronoi_volume_A3": 14.0}, "guest_to_neighbours_A": {"Ti": [2.41, 2.45, 2.55, 2.55, 2.61], "Si": [2.72, 2.95, 2.96, 3.07, 3.19, 3.2]}, "guest_Voronoi_volume_A3": 14.9, "largest_move_of_the_host_A": 0.36, "guest_Bader_charge_e": -0.92, "guest_Hirshfeld_moment_muB": 0.0, "segregation_energy_eV": -1.41}}, {"form": "in place of Si, 1.3 Å from the plane", "such_places_per_nm2": 0.73, "r²SCAN": {"site_without_the_guest": {"neighbours": "7 Ti at a mean 2.76 Å and 4 Si at a mean 2.81 Å", "Voronoi_volume_A3": 15.2}, "guest_off_that_site_A": 0.65, "guest_to_neighbours_A": {"Ti": [2.41, 2.45, 2.53, 2.54, 2.64], "Si": [2.85, 2.9, 3.0, 3.09, 3.21, 3.23]}, "guest_Voronoi_volume_A3": 15.2, "largest_move_of_the_host_A": 0.51, "guest_Bader_charge_e": -0.9, "guest_Hirshfeld_moment_muB": 0.0, "segregation_energy_eV": -1.05}}, {"form": "in place of Si, 3.3 Å from the plane", "such_places_per_nm2": 0.73, "r²SCAN": {"site_without_the_guest": {"neighbours": "5 Ti at a mean 2.66 Å and 7 Si at a mean 2.84 Å", "Voronoi_volume_A3": 14.3}, "guest_to_neighbours_A": {"Ti": [2.46, 2.52, 2.66, 2.66, 2.69], "Si": [2.87, 2.89, 2.89, 3.0, 3.14, 3.15, 3.24, 3.34, 3.37]}, "guest_Voronoi_volume_A3": 15.6, "largest_move_of_the_host_A": 0.6, "guest_Bader_charge_e": -0.83, "guest_Hirshfeld_moment_muB": 0.0, "segregation_energy_eV": -0.9}}, {"form": "in place of Si, 1.3 Å from the plane", "such_places_per_nm2": 0.73, "r²SCAN": {"site_without_the_guest": {"neighbours": "6 Ti at a mean 2.75 Å and 5 Si at a mean 2.78 Å", "Voronoi_volume_A3": 14.9}, "guest_off_that_site_A": 0.65, "guest_to_neighbours_A": {"Ti": [2.38, 2.48, 2.48, 2.51, 2.57], "Si": [2.81, 2.98, 3.01, 3.03, 3.16, 3.41]}, "guest_Voronoi_volume_A3": 14.9, "largest_move_of_the_host_A": 1.03, "guest_Bader_charge_e": -0.92, "guest_Hirshfeld_moment_muB": 0.0, "segregation_energy_eV": -0.89}}, {"form": "in place of Si, 1.0 Å from the plane (the roomiest site)", "such_places_per_nm2": 0.73, "r²SCAN": {"site_without_the_guest": {"neighbours": "7 Ti at a mean 2.76 Å, 4 Si at a mean 2.81 Å and 3 N at a mean 3.95 Å", "Voronoi_volume_A3": 15.2}, "guest_off_that_site_A": 0.49, "guest_to_neighbours_A": {"Ti": [2.44, 2.48, 2.51, 2.56, 2.67], "Si": [2.84, 2.9, 3.01, 3.17, 3.24, 3.26]}, "guest_Voronoi_volume_A3": 15.5, "largest_move_of_the_host_A": 0.33, "guest_Bader_charge_e": -0.9, "guest_Hirshfeld_moment_muB": 0.0, "segregation_energy_eV": -0.87}}, {"form": "in place of Si, 3.4 Å from the plane (the tightest site)", "such_places_per_nm2": 0.73, "r²SCAN": {"site_without_the_guest": {"neighbours": "5 Si at a mean 2.61 Å and 5 Ti at a mean 2.67 Å", "Voronoi_volume_A3": 13.6}, "guest_to_neighbours_A": {"Ti": [2.41, 2.54, 2.62, 2.69, 2.76], "Si": [2.8, 2.85, 2.92, 2.94, 3.11, 3.22, 3.3, 3.4, 3.43]}, "guest_Voronoi_volume_A3": 15.6, "largest_move_of_the_host_A": 1.03, "guest_Bader_charge_e": -0.84, "guest_Hirshfeld_moment_muB": 0.0, "segregation_energy_eV": -0.49}}], "lowest_form": {"segregation_energy_eV": {"r²SCAN": -1.62, "PBEsol": -1.55, "RPBE": -1.49}, "agreement": "The methods agree on the sign. In r²SCAN, PBEsol and RPBE the interface binds the guest. They span 0.13 eV, or 8% of the largest."}, "cohesion": {"method": "The cell is parted between its two materials by 13 Å of vacuum, with a dipole correction, and relaxed. The change in the work of separation is the guest's energy on the faces less that in its lowest form at the interface (Rice and Wang's measure), so a positive one strengthens it and a negative one embrittles it. This is ideal brittle parting, with no plasticity, and it matters only as far as the guest gathers there. r²SCAN relaxed 4 of the potential's forms on the faces. The two materials stay joined at the cell's second interface.", "lab_check": "This sort missed its lab check, of the sign of a guest's effect on adhesion. With the guest in the lowest form that counted on either face, r²SCAN (in some cases r²SCAN+rVV10) had the right sign in 12 of 13 cases where it lowers a measured adhesion, and in 6 of 11 where it raises one (3 of 11 before we found values on oxides' faces unsound, and stopped counting them). With the guest kept on the wire's face those were 9 of 13 and 9 of 11. Most of the measurements are loose, and a bare face can be far more reactive than a real one.", "doubts": ["Some of these results are doubtful; see the notes after them."], "with_the_guest_on_the_face_of_the_wire": {"form": "1.3 Å beyond the outermost plane of the face of TiSi2, with one Si site left empty 1.9 Å away", "r²SCAN": {"site_without_the_guest": {"neighbours": "4 Ti at a mean 2.71 Å and 4 Si at a mean 2.62 Å"}, "guest_off_that_site_A": 1.85, "guest_to_neighbours_A": {"Ti": [2.5, 2.72], "Si": [3.14, 3.68, 3.71, 3.77]}, "largest_move_of_the_host_A": 1.44, "guest_Bader_charge_e": -0.75, "guest_Hirshfeld_moment_muB": 0.0, "change_in_work_function_eV": 0.44, "segregation_energy_eV": -3.23}, "PBEsol": {"guest_Hirshfeld_moment_muB": 0.0}, "RPBE": {"guest_Hirshfeld_moment_muB": 0.0}, "change_in_work_of_separation_eV_per_guest": {"r²SCAN": -1.6, "PBEsol": -0.72, "RPBE": -1.66}, "at_this_coverage": {"r²SCAN": {"J_m2": -0.19, "percent_of_the_clean_work": -4.7}}, "agreement": "The methods agree on the sign. In r²SCAN, PBEsol and RPBE it lowers the work of this parting, which isn't the easiest. They span 0.94 eV, or 57% of the largest."}, "with_the_guest_on_the_face_of_the_other_material": {"form": "1.8 Å beyond the outermost plane of the face of TiN, with one Si site left empty on the other face", "r²SCAN": {"site_without_the_guest": {"neighbours": "3 Si at a mean 2.63 Å and 4 Ti at a mean 2.69 Å"}, "guest_to_neighbours_A": {"Ti": [2.49, 2.49, 2.49], "N": [3.42, 3.42, 3.42]}, "largest_move_of_the_host_A": 0.34, "guest_Bader_charge_e": -0.81, "guest_Hirshfeld_moment_muB": 0.1, "change_in_work_function_eV": -0.06, "segregation_energy_eV": -4.36}, "PBEsol": {"guest_Hirshfeld_moment_muB": 0.08}, "RPBE": {"guest_Hirshfeld_moment_muB": 0.09}, "change_in_work_of_separation_eV_per_guest": {"r²SCAN": -2.73, "PBEsol": -2.42, "RPBE": -2.9}, "at_this_coverage": {"r²SCAN": {"J_m2": -0.32, "percent_of_the_clean_work": -8.0}}, "agreement": "The methods agree on the sign. In r²SCAN, PBEsol and RPBE it lowers the work of separation of the interface. They span 0.48 eV, or 17% of the largest."}, "notes_on_the_results": {"doubts": ["A form that counts on the faces moves three or more of the host's atoms by over 0.6 Å in this narrow cell, so its energy may depend on the coverage. ", "In r²SCAN, PBEsol and RPBE, on the faces, the cell without the guest is magnetic, and the guest can change its moments.", "The clean TiSi2 parts more easily within itself, so this isn't where the joint would break, and its own atoms may also gain by staying on the other face."]}}, "structure": {"about": "The lowest form at the interface, relaxed in r²SCAN, in Å, from the guest outwards. The interface is normal to z.", "cell": [[11.873, 4.132, 0.0], [2.315, 12.397, 0.0], [-0.488, -0.307, 22.745]], "atoms": "Cl 0.00 0.00 0.00; Ti -0.18 0.01 2.39; Ti 1.28 -0.68 -1.99; Ti 2.16 1.24 0.05; Ti -0.01 -2.51 0.08; Ti -2.18 1.35 0.05; Si -1.23 0.87 -2.26; Si -2.66 -1.36 0.37; Si 2.55 -1.57 0.32; Si 0.05 3.10 0.39; Si -1.20 -2.10 -2.07; Si 1.25 2.12 -2.10; Ti 2.76 -0.19 2.48; Ti 1.45 2.45 2.49; Ti 1.12 -2.61 2.52; Ti -1.80 -2.42 2.48; Ti -1.45 2.63 2.52; N 1.21 -0.92 3.64; Ti -3.05 0.21 2.54; N -0.05 1.66 3.65; Ti -3.45 -0.65 -1.94; N -1.65 -0.72 3.67; Si 1.37 -3.41 -1.90; Ti -1.07 3.48 -1.97; Si 3.65 0.76 -1.96; Ti -1.06 -0.67 -4.16; Si 1.33 0.73 -4.15; Si 4.50 0.25 0.34; Si -3.50 2.11 -2.07; Si -2.23 -4.00 0.32; Si -4.60 0.15 0.32; Si -2.36 3.97 0.32; Si 3.66 -2.03 -1.98; Si 2.52 3.90 0.22; Si 1.30 -2.07 -4.12; N 2.82 1.47 3.67; Si -1.08 2.21 -4.23; Si 2.76 -4.10 0.28; N -0.41 -3.31 3.70; N -2.96 1.90 3.67; Ti 1.32 0.73 4.88; Ti -0.30 -1.65 4.89; Si -3.41 -3.41 -1.92; Ti -1.55 0.95 4.88; Ti -1.02 -4.79 -1.88; Ti 4.32 2.12 2.43; Si -3.41 0.71 -4.13; Si -4.62 2.82 -0.09; Si 1.38 4.87 -1.95; Si -0.98 -3.43 -4.09; Ti 3.92 -2.83 2.49; Ti 3.68 3.49 -2.02; Si 0.46 -5.49 0.31; Ti 3.70 -0.65 -4.12; Ti -0.62 -4.95 2.52; Ti 1.31 3.52 -4.15; N 4.10 -1.15 3.66; Ti -4.80 -2.94 0.13; Ti 0.15 4.98 2.62; Ti -4.30 2.83 2.37; N 2.46 -3.56 3.70; Ti 5.02 -2.73 0.05; N 1.57 4.08 3.69; Ti -4.64 -2.12 2.59; Ti 0.22 5.74 0.14; Si -3.48 -2.08 -4.08; Si 5.00 2.97 0.16; N -1.36 4.29 3.70; N -3.29 -3.10 3.71; Ti 2.58 -1.88 4.90; Si 3.66 2.09 -4.14; N -4.57 -0.48 3.72; Ti 0.06 3.34 4.92; Ti -3.18 -1.42 4.94; N -0.18 0.01 6.17; Ti 3.03 4.88 2.46; Ti -3.41 -4.78 2.49; Si 0.18 -1.33 -6.25; Ti 1.36 -4.78 -4.09; Ti 0.14 1.43 -6.29; Ti -3.45 3.50 -4.19; Ti 4.21 0.52 4.89; Si -1.03 4.90 -4.13; Ti 2.93 3.13 4.90; Si 3.77 -3.36 -4.17; Ti 0.96 -4.27 4.92; Si 5.97 2.08 -1.97; Si -2.27 0.05 -6.26; Ti -1.92 -4.04 4.93; Ti -2.84 3.56 4.88; Si 2.49 0.01 -6.25; Ti -4.46 1.17 4.90; N 2.69 -0.20 6.17; N 1.43 2.40 6.18; N 1.08 -2.59 6.18; N -1.46 2.61 6.16; N -1.79 -2.38 6.19; N 4.41 3.83 3.65; N 5.70 1.24 3.67; N -3.07 0.23 6.18; N -2.05 -5.72 3.73; Ti -2.23 -2.73 -6.21; Ti -3.41 -4.79 -4.10; Si -4.54 -5.59 0.29; Si -2.22 2.84 -6.32; Ti 2.51 -2.72 -6.28; Si 2.54 2.80 -6.25; Si -3.44 -6.20 -1.94; Si 3.70 4.88 -4.14; Si 3.64 6.20 -1.97; Ti 4.95 5.59 0.08; Si 0.11 -4.15 -6.23; Si 1.25 6.23 -4.09; Si 0.07 4.18 -6.31; Ti -0.07 1.67 7.44; Ti 1.20 -0.92 7.47; Ti -1.67 -0.72 7.47; Ti 1.67 5.74 4.93; Ti -5.84 -4.79 -1.87; N 4.31 2.19 6.18; Si -5.75 -3.42 -4.09; Ti 5.90 4.54 2.50; Si -4.58 -1.35 -6.23; N 3.96 -2.83 6.16; Ti -4.79 -3.83 4.91; Ti -4.62 1.42 -6.24; N 0.16 5.01 6.19; N -0.54 -4.98 6.20; Ti 4.89 1.39 -6.24; N -4.68 -2.16 6.19; Si 6.09 4.87 -2.04; N -4.35 2.83 6.17; N 3.12 6.49 3.70; Ti 6.06 3.46 -4.12; Ti 2.81 1.45 7.46; Ti -6.21 -4.59 2.49; Si 4.94 -1.34 -6.30; Ti 5.80 2.91 4.92; Ti -0.41 -3.31 7.49; Ti -2.96 1.88 7.42; N -4.89 -5.50 3.71; Si 0.09 0.01 -8.36; N 3.05 4.79 6.19; N -3.41 -4.76 6.19; Ti 4.06 -1.15 7.43; Si -2.18 -5.47 -6.27; Ti 2.46 -3.54 7.45; Ti 1.53 4.07 7.46; Ti 4.53 5.51 4.90; Ti -1.34 4.29 7.44; Si -2.24 -1.33 -8.32; Ti 2.48 5.55 -6.26; Ti -3.30 -3.10 7.48; Ti 0.17 -2.75 -8.32; Ti -4.58 -0.50 7.49; Si -4.65 -4.13 -6.26; N -1.57 0.93 8.64; Ti 2.51 1.41 -8.36; Ti -2.23 1.41 -8.44; N 1.32 0.75 8.71; Ti -3.54 -6.44 4.93; Ti 4.61 7.16 2.50; Si 2.54 -1.31 -8.41; N -0.31 -1.65 8.73; Si 0.20 2.81 -8.45; Si 4.85 4.15 -6.24; Ti -5.03 -7.13 2.47; N 2.61 -1.90 8.66; N 0.04 3.36 8.67; N -3.18 -1.44 8.70; N 6.04 6.23 3.64; Si -5.82 -6.16 -4.12; Si -4.61 0.01 -8.33; Ti 4.42 3.86 7.49; Si -2.28 -4.08 -8.35; Si 6.01 6.22 -4.15; Ti -2.03 -5.71 7.48; N 4.15 0.51 8.68; Si -5.70 -7.55 -2.05; N 2.92 3.12 8.68; Si 2.50 4.13 -8.40; N 0.96 -4.25 8.67; N 5.92 4.57 6.19; Si -2.30 4.17 -8.47; Si 2.50 -4.10 -8.45; Si 4.83 0.03 -8.44; N -2.85 3.56 8.64; N -1.91 -4.04 8.72; N -4.47 1.19 8.69; Ti -0.17 0.06 9.89; N -6.30 -4.56 6.16; Si -4.57 2.76 -8.39; Ti 6.03 7.64 -2.06; Ti -4.61 -2.72 -8.42; Si 0.21 -5.48 -8.42; Si 4.94 2.79 -8.33; Ti -6.19 -2.88 7.44; Ti 0.15 5.55 -8.51; Ti -1.47 2.60 9.73; Ti -6.42 -6.22 4.88; Ti 4.88 -2.71 -8.52; Ti 1.13 -2.58 9.87; Ti 2.70 -0.30 9.92; Ti -3.08 0.25 9.83; Ti 1.41 2.48 9.91; Ti 3.15 6.46 7.46; Ti -4.59 -6.85 -6.29; Ti -1.83 -2.38 9.99; Ti -4.91 -5.49 7.43; N 3.83 -4.50 8.66; N 1.64 5.74 8.70; Si -1.08 -2.08 -10.29; N 4.66 7.18 6.18; Si 4.89 6.97 -6.24; Ti 1.24 -0.70 -10.47; N -4.78 -3.83 8.66; N -5.04 -7.18 6.17; Si -1.08 0.76 -10.70; Si 1.27 1.94 -10.55; N 5.79 2.92 8.72; N -6.54 -7.90 3.65; Ti 4.28 2.13 9.89; Ti 4.03 -2.86 9.84; Ti -3.42 -0.65 -10.46; Si -4.55 -5.45 -8.45; Ti 0.06 5.05 9.85; Ti -0.50 -4.99 9.87; Ti -4.69 -2.18 9.85; Ti 6.15 7.89 4.88; Ti 4.86 5.57 -8.34; Ti -1.00 3.60 -10.53; Ti -4.33 2.89 9.89; Si 3.72 0.91 -10.56; Si 1.16 -3.46 -10.65; N 4.53 5.49 8.74; N -3.57 -6.43 8.64; Ti 2.97 4.77 9.88; Si -3.37 1.99 -10.68; Si 3.44 -1.95 -10.69; Ti 6.03 6.23 7.47; Ti -3.43 -4.82 9.90; Ti -1.13 -4.80 -10.45; Si -3.39 -3.28 -10.68; Ti 3.86 3.55 -10.44; Si 1.62 4.71 -10.71; Si -5.73 -2.14 -10.70; N -6.41 -6.22 8.63; Ti -6.29 -4.54 9.72; Ti 5.96 4.58 9.99; Ti -6.53 -7.90 7.43; Si 7.17 8.31 -6.32; Si -3.43 -6.10 -10.68; Si 6.14 4.94 -10.30; Si 3.81 6.35 -10.67; Ti -5.84 -4.90 -10.53; Ti 4.61 7.17 9.83; Ti -5.05 -7.17 9.87; Si -5.74 -7.59 -10.71; Ti 6.17 7.61 -10.48"}, "notes_on_the_results": {"doubts": ["In r²SCAN, at the interface, the final single point has forces of up to 0.33 eV/Å, so the form may lie somewhat lower.", "In r²SCAN, PBEsol and RPBE, at the interface, the cell without the guest is magnetic, which may be an artefact."]}, "run_times": ["relaxations with the learned potential PET-MAD, which propose the guest's sites, 3 runs (96 to 259 atoms): 51 to 1,099 s each on 16 vCPUs (AMD EPYC, Intel Xeon).", "r²SCAN relaxation, 2 runs (96 atoms): 71 to 296 s each on 8 vCPUs (AMD EPYC, Intel Xeon).", "r²SCAN single point, with a search for lower electronic states, in the DFT code, 2 runs (96 atoms): 318 to 926 s each on 8 vCPUs (AMD EPYC, Intel Xeon).", "PBEsol stresses of the perfect crystal, for its lattice, in the DFT code (6 atoms): 76 s on 16 vCPUs (AMD EPYC).", "PBEsol single point, with a search for lower electronic states, in the DFT code, 2 runs (96 atoms): 182 to 199 s each on 8 vCPUs (AMD EPYC).", "RPBE stresses of the perfect crystal, for its lattice, in the DFT code (6 atoms): 59 s on 16 vCPUs (AMD EPYC).", "RPBE single point, with a search for lower electronic states, in the DFT code, 2 runs (96 atoms): 148 to 330 s each on 8 vCPUs (AMD EPYC, Intel Xeon).", "r²SCAN relaxation, 2 runs (259 atoms): 18 to 73 s each on one H200.", "r²SCAN relaxation, 11 runs (259 atoms): 420 to 1,302 s each on 16 vCPUs (AMD EPYC, AMD EPYC 9755, Intel Xeon).", "r²SCAN single point, with a search for lower electronic states, in the DFT code, 2 runs (259 atoms): 107 to 141 s each on one H200.", "r²SCAN relaxation, 9 runs (259 atoms): 18 to 115 s each on one H100.", "r²SCAN single point, with a search for lower electronic states, in the DFT code, 9 runs (259 atoms): 103 to 151 s each on one H100.", "PBEsol single point, with a search for lower electronic states, in the DFT code, 3 runs (259 atoms): 119 to 218 s each on one H100.", "PBEsol single point, with a search for lower electronic states, in the DFT code, 2 runs (259 atoms): 117 to 216 s each on one H200.", "RPBE single point, with a search for lower electronic states, in the DFT code, 3 runs (259 atoms): 64 to 144 s each on one H100.", "RPBE single point, with a search for lower electronic states, in the DFT code, 2 runs (259 atoms): 80 to 159 s each on one H200."]}